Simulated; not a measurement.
{"formula": "AgInCr4Se8", "space_group": "F-43m", "property": "phonon spectrum", "method": {"name": "harmonic phonons by finite displacements in r²SCAN", "program": "The DFT code for the forces and phonopy 4.13 for the interpolation, with our own scripts for the force constants and sums", "known_error": "In our tests of r²SCAN on magnetic insulators, mostly with a U, the highest optical frequency at Γ, without any longitudinal shift, was typically 1% from the measured one and at worst 35% (17 crystals), and the entropy, which lacks the spins' part, up to 22% too low (4)."}, "notes": ["The force constants are from frozen waves at 3 distinct wavevectors, on a superlattice that is at least 15 Å across.", "The sums over the modes are given whether or not the crystal survives to each temperature, and leave out anharmonicity, thermal expansion and the spins' part.", "An instability between the calculated wavevectors could be missed, as could a weak one to a uniform strain.", "The Debye temperature is that of a Debye spectrum with the same mean frequency, and can lie far from the usual one, which rests on the sound waves.", "The dispersion's lines are in the reciprocal axes of the conventional cell, and run from Γ up to the wave that doubles the primitive cell. A point with * is interpolated, which is least sure for the lowest branches, and can make a real mode imaginary. Without the LO–TO splitting, its longitudinal modes may be too low at ζ = 0, and any interpolated point is less sure.", "The remaining notes are on the crystal's structure and ground state.", "r²SCAN can choose the wrong magnetic order, or give one to a crystal that really has none."], "caution": "Some of these results are doubtful; see the notes after them.", "structure": {"cell": {"a": 10.78}, "sites": [["Ag", "4a", 0, 0, 0], ["In", "4c", 0.25, 0.25, 0.25], ["Cr", "16e", 0.6292, 0.6292, 0.6292], ["Se", "16e", 0.389, 0.389, 0.389], ["Se", "16e", 0.8613, 0.8613, 0.8613]], "relaxed_in": "r²SCAN", "starting_structure": "a calculated one from the Materials Project"}, "values": {"has_imaginary_modes": false, "highest_frequency_cm-1": 290, "optical_frequencies_at_gamma_cm-1": [76, 76, 76, 87, 87, 87, 90, 90, 90, 135, 135, 135, 144, 144, 146, 146, 159, 159, 159, 184, 184, 184, 210, 216, 216, 216, 226, 230, 230, 237, 237, 237, 258, 258, 258, 282, 282, 282, 290], "frequencies_at_zone_boundary_cm-1": {"L": [43, 43, 62, 62, 78, 82, 83, 83, 98, 114, 115, 115, 120, 123, 123, 143, 145, 145, 149, 149, 159, 159, 178, 184, 184, 200, 214, 214, 217, 233, 233, 233, 235, 245, 245, 254, 254, 266, 266, 270, 283, 288], "X": [54, 54, 68, 68, 81, 85, 85, 93, 108, 112, 112, 112, 116, 120, 126, 126, 144, 147, 149, 150, 159, 159, 179, 183, 183, 194, 213, 213, 218, 232, 233, 237, 243, 243, 250, 257, 257, 258, 268, 268, 269, 279]}, "dispersion_cm-1": {"(ζ, 0, 0)": {"ζ = 0": [0, 0, 0, 76, 76, 76, 87, 87, 87, 90, 90, 90, 135, 135, 135, 144, 144, 146, 146, 159, 159, 159, 184, 184, 184, 210, 216, 216, 216, 226, 230, 230, 237, 237, 237, 258, 258, 258, 282, 282, 282, 290], "ζ = 1/2*": [37, 37, 62, 72, 72, 79, 85, 85, 91, 98, 99, 99, 128, 135, 135, 139, 144, 146, 148, 157, 157, 157, 179, 183, 183, 201, 214, 214, 218, 230, 232, 234, 236, 239, 239, 258, 258, 263, 276, 276, 276, 284], "ζ = 1": [54, 54, 68, 68, 81, 85, 85, 93, 108, 112, 112, 112, 116, 120, 126, 126, 144, 147, 149, 150, 159, 159, 179, 183, 183, 194, 213, 213, 218, 232, 233, 237, 243, 243, 250, 257, 257, 258, 268, 268, 269, 279]}, "(ζ, ζ, 0)": {"ζ = 0": [0, 0, 0, 76, 76, 76, 87, 87, 87, 90, 90, 90, 135, 135, 135, 144, 144, 146, 146, 159, 159, 159, 184, 184, 184, 210, 216, 216, 216, 226, 230, 230, 237, 237, 237, 258, 258, 258, 282, 282, 282, 290], "ζ = 1/2*": [40, 52, 63, 70, 77, 83, 87, 90, 91, 96, 102, 114, 122, 131, 140, 141, 142, 144, 148, 148, 153, 161, 180, 183, 183, 199, 213, 214, 218, 232, 233, 233, 235, 243, 246, 253, 259, 265, 269, 271, 280, 282], "ζ = 1": [54, 54, 68, 68, 81, 85, 85, 93, 108, 112, 112, 112, 116, 120, 126, 126, 144, 147, 149, 150, 159, 159, 179, 183, 183, 194, 213, 213, 218, 232, 233, 237, 243, 243, 250, 257, 257, 258, 268, 268, 269, 279]}, "(ζ, ζ, ζ)": {"ζ = 0": [0, 0, 0, 76, 76, 76, 87, 87, 87, 90, 90, 90, 135, 135, 135, 144, 144, 146, 146, 159, 159, 159, 184, 184, 184, 210, 216, 216, 216, 226, 230, 230, 237, 237, 237, 258, 258, 258, 282, 282, 282, 290], "ζ = 1/4*": [27, 27, 60, 71, 71, 81, 83, 83, 85, 93, 102, 102, 131, 131, 139, 145, 145, 147, 147, 148, 160, 160, 181, 183, 183, 203, 215, 215, 218, 231, 231, 231, 235, 240, 240, 257, 257, 266, 275, 275, 282, 288], "ζ = 1/2": [43, 43, 62, 62, 78, 82, 83, 83, 98, 114, 115, 115, 120, 123, 123, 143, 145, 145, 149, 149, 159, 159, 178, 184, 184, 200, 214, 214, 217, 233, 233, 233, 235, 245, 245, 254, 254, 266, 266, 270, 283, 288]}}, "density_of_states": {"bin_width_cm-1": 20, "percent_of_modes": [0, 1, 4, 7, 11, 6, 8, 15, 2, 7, 8, 10, 9, 9, 3]}, "mean_frequency_cm-1": 169, "mean_frequency_by_element_cm-1": {"Ag": 91, "In": 125, "Cr": 221, "Se": 158}, "debye_temperature_of_the_mean_frequency_K": 324, "widest_gap_cm-1": 16, "branch_groups": [{"branches": 22, "range_cm-1": [0, 162], "kinetic_energy_percent": {"Se": 67, "Ag": 12, "Cr": 11}}, {"branches": 3, "range_cm-1": [178, 184], "kinetic_energy_percent": {"Se": 76, "Cr": 14}}, {"branches": 4, "range_cm-1": [194, 219], "kinetic_energy_percent": {"Se": 79, "In": 14}}, {"branches": 13, "range_cm-1": [226, 290], "kinetic_energy_percent": {"Cr": 69, "Se": 29}}], "zero_point_energy_meV_per_atom": 31.4, "vibrational_free_energy_meV_per_atom": {"50 K": 31, "100 K": 27, "200 K": 8, "298 K": -22, "600 K": -156, "1000 K": -394}, "vibrational_entropy_J_per_K_mol_atoms": {"50 K": 3.6, "100 K": 11.4, "200 K": 24.6, "298 K": 33.7, "600 K": 50.5, "1000 K": 63.1}, "isochoric_heat_capacity_J_per_K_mol_atoms": {"50 K": 7.1, "100 K": 15.6, "200 K": 21.8, "298 K": 23.4, "600 K": 24.5, "1000 K": 24.8}, "isochoric_specific_heat_at_298_K_J_per_g_K": 0.309, "mean_on_site_force_constant_N_per_m": {"Ag": 64, "In": 132, "Cr": 163, "Se": 132}, "rms_displacement_along_one_axis_at_298_K_Å": {"Ag": 0.116, "In": 0.092, "Cr": 0.087, "Se": 0.089}, "rms_displacement_along_one_axis_at_0_K_Å": {"Ag": 0.045, "In": 0.039, "Cr": 0.043, "Se": 0.041}}, "ground_state": {"method": "r²SCAN", "program": "dft", "energy_above_hull_meV_per_atom": 0, "magnetic_order": "ferromagnetic"}, "notes_on_the_results": {"notes": ["No Born charges could be had, so the LO–TO splitting is left out near Γ, and the top of each band of modes may be too low. So may the highest frequency, and any gap between the bands may be too wide or not be real.", "The zone's boundary is listed only where a wave doubles the cell. The softest mode there has 58% of its kinetic energy on Se, 19% on Cr and 17% on Ag, and moves the atoms mostly across the wavevector.", "The forces are those of its calculated ferromagnetic order at 0 K.", "The remaining notes are on the crystal's structure and ground state.", "The gap depends on the magnetic order: on the k-points of the final runs in r²SCAN, an order with opposed spins at +6.9 meV per Cr has a gap about 0.5 eV wider than the given order's.", "Without a U, the gap in r²SCAN of a compound with moments on an open d shell can be several times too narrow."]}, "run_times": {"this_property": ["r²SCAN single point (14 atoms, 6×6×6 k-mesh, spin-polarised): 55 s on 4 vCPUs (AMD EPYC).", "r²SCAN single point, 24 runs (spin-polarised): from 63 s (14 atoms, 6×6×6 k-mesh) to 3.7 min (28 atoms, 108 k-points) on 16 vCPUs, summing to 58 min.", "PBEsol+U single point, 13 runs (14 atoms, spin-polarised): from 5 s (16 k-points, light settings) to 54 s (3×3×3 k-mesh) on 4 vCPUs, summing to 4.9 min.", "PBEsol+U search for the lowest filling of the orbitals, 2 runs (14 atoms, 2×2×2 k-mesh, spin-polarised, light settings): 4 to 8 s each on 4 vCPUs.", "PBEsol+U relaxation, 2 runs (14 atoms, spin-polarised): 18 s (5×5×5 k-mesh, 2 steps) and 21 s (4×4×4 k-mesh, 5 steps) on 4 vCPUs (Intel Xeon 6975P-C).", "PBEsol+U single point with band energies, 3 runs (14 atoms, 7×7×7 k-mesh, spin-polarised): from 39 s (bands at 2 k-points) to 2.7 min (bands at 48 k-points) on 4 vCPUs (Intel Xeon), summing to 4.1 min.", "phonopy, phonon spectrum and thermal properties from given force constants (14 atoms): 2 s on 4 vCPUs (AMD EPYC).", "phonopy, phonon density of states from given force constants (14 atoms): 2 s on 4 vCPUs (AMD EPYC).", "phonopy, phonon dispersion from given force constants (14 atoms): 2 s on 4 vCPUs (AMD EPYC).", "Together these used 16 vCPU-hours."]}}